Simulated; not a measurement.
{"formula": "Cs4RbPu3O12", "space_group": "I4/mmm", "property": "electric field gradients and quadrupole couplings", "method": {"name": "r²SCAN+U (U = 1 eV on Pu)", "program": "dft", "known_error": "In our tests on 74 crystals, none a known magnet or with a U, 83 quadrupole couplings lay typically 10% from the measured ones, but small ones can be far off, and in four salts with nearly degenerate d orbitals Fe's Mössbauer splittings were mostly 1.6 to 3 times too large."}, "notes": ["The gradients are for atoms at rest. Vzz is the tensor's principal value of largest size. A coupling is the size of eQVzz/h, for the isotope's tabulated quadrupole moment Q (Stone, IAEA, INDC(NDS)-0833, 2021). A site's number counts its element's sites in the structure's order.", "Spin–orbit coupling is left out, which can move the gradients at and beside Pu. In our tests it moved some heavy elements' by next to nothing, and Bi's in Bi₂Se₃ by over half.", "The remaining notes are on the crystal's structure and ground state.", "With spin–orbit coupling a gap in r²SCAN+U is usually too narrow, so it needn't be nearer the real one than the gap without.", "r²SCAN+U can choose the wrong magnetic order, or give one to a crystal that really has none.", "With a U, an order of the f orbitals can distort a crystal far more than it really does."], "caution": "Some of these results are doubtful; see the notes after them.", "structure": {"cell": {"a": 9.043, "c": 8.96}, "sites": [["Cs", "8f", 0.25, 0.25, 0.25], ["Rb", "2a", 0, 0, 0], ["Pu", "2b", 0, 0, 0.5], ["Pu", "4c", 0, 0.5, 0], ["O", "4d", 0, 0.5, 0.25], ["O", "4e", 0, 0, 0.2975], ["O", "8i", 0.2973, 0, 0], ["O", "8j", 0.2275, 0.5, 0]], "relaxed_in": "r²SCAN+U (U = 1 eV on Pu)", "starting_structure": "a calculated one from the Alexandria database"}, "values": {"sites": {"Cs": {"Vzz_1e21_V_per_m2": 10.1, "asymmetry": 0.63, "isotope": "133Cs", "quadrupole_coupling_size_MHz": 0.834, "highest_NQR_line_MHz": 0.171}, "Rb": {"Vzz_1e21_V_per_m2": -0.47, "asymmetry": 0.08, "Vzz_axis": "along c (towards a neighbouring O)", "isotope": "87Rb", "quadrupole_coupling_size_MHz": 1.52, "highest_NQR_line_MHz": 0.762}, "Pu1": {"Vzz_1e21_V_per_m2": null}, "Pu2": {"Vzz_1e21_V_per_m2": null}, "O1": {"Vzz_1e21_V_per_m2": 6.24, "asymmetry": 0.01, "isotope": "17O", "quadrupole_coupling_size_MHz": 3.86, "highest_NQR_line_MHz": 1.16}, "O2": {"Vzz_1e21_V_per_m2": 3.52, "asymmetry": 0.0, "isotope": "17O", "quadrupole_coupling_size_MHz": 2.18, "highest_NQR_line_MHz": 0.653}, "O3": {"Vzz_1e21_V_per_m2": 5.62, "asymmetry": 0.25, "isotope": "17O", "quadrupole_coupling_size_MHz": 3.48, "highest_NQR_line_MHz": 1.03}, "O4": {"Vzz_1e21_V_per_m2": 5.94, "asymmetry": 0.34, "isotope": "17O", "quadrupole_coupling_size_MHz": 3.68, "highest_NQR_line_MHz": 1.08}}}, "ground_state": {"method": "r²SCAN+U", "program": "dft", "energy_above_hull_meV_per_atom": 8, "magnetic_order": "ferrimagnetic", "kind_of_order_is_decided_in_this_method": false}, "notes_on_the_results": {"notes": ["In 10²¹ V/m², Vzz comes out as +66.9 (asymmetry 0.00) at Pu1 and +99.3 (asymmetry 0.08) at Pu2. That isn't given as a value, since the f shell may be partly filled, and this calculation can't be relied on for which of its orbitals are filled.", "The gradients are those of the magnetic state, whose order, uneven filling of the orbitals or slight distortion can give a site a gradient or an asymmetry that the structure's symmetry forbids. Where it makes a site's atoms differ, the largest is given. Vzz runs from +5.71 to +5.94 at O4. An NQR line leaves out the hyperfine field of that order, which would split it.", "The remaining notes are on the crystal's structure and ground state.", "The crystal's relaxation began in space group Im-3m with 20 atoms in the primitive cell, and didn't keep that symmetry.", "The ground state's moments on plutonium are the spins alone, without the orbital moments that spin–orbit coupling brings. The real moments on plutonium, and their order, may be quite different, or they may vanish.", "The magnetic order is undecided, since most of the net moment is that of Pu spins, alone or in chains or layers, on which the other spins' couplings largely cancel, and no order was obtained that differs only in that these alternate.", "The electrons with a U may settle in several states, and this is the lowest that a search found in this cell."]}, "run_times": {"this_property": ["r²SCAN+U single point with electric field gradients (20 atoms, 96 k-points, spin-polarised): 54 s on 16 vCPUs (Intel Xeon)."]}}